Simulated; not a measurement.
{"formula": "Na2CdBr4", "space_group": "Cmmm", "property": "band gap", "method": {"name": "HSE06, without phonons or spin–orbit coupling, but for the values that name the coupling", "program": "dft"}, "notes": ["The change that spin–orbit coupling makes to the gap is from HSE06 made self-consistent with it.", "Coordinates of k are in the reciprocal axes of the conventional cell."], "structure": {"cell": {"a": 8.31, "b": 11.697, "c": 4.069}, "sites": [["Na", "4e", 0.25, 0.25, 0], ["Cd", "2c", 0.5, 0, 0.5], ["Br", "4g", 0.2673, 0, 0], ["Br", "4j", 0, 0.2618, 0.5]], "relaxed_in": "r²SCAN+rVV10", "starting_structure": "a calculated one, made by putting other elements into a structure from the Materials Project or the Crystallography Open Database and relaxing it with the learned potential PET-OMat"}, "values": {"band_gap_eV": 4.38, "gap_type": "direct", "valence_top_at": "Γ", "conduction_bottom_at": "Γ", "least_direct_gap_eV": 4.38, "band_gap_with_spin_orbit_eV": 4.27, "least_direct_gap_with_spin_orbit_eV": 4.27}, "ground_state": {"method": "r²SCAN+rVV10", "program": "dft", "energy_above_hull_meV_per_atom": 5, "band_gap_eV": 3.74, "magnetic_order": "none"}, "notes_on_the_results": {"notes": ["The valence bands are as high at a point near k = (0.5, 0, 0), to within 0.01 eV."], "on_the_method": {"known_error": "In our tests on ten ionic halides to which it gave 4 to 6 eV, HSE06 was 1.1 to 2.6 eV narrower than the measured band gap."}}, "run_times": {"this_property": ["HSE06 single point with band energies (7 atoms, 45 k-points, bands at 6 k-points): 18 s on 16 vCPUs (Intel Xeon).", "r²SCAN+SOC single point with band energies (7 atoms, 32 k-points, with a search for the band edges over many further k-points): 20 s on 4 vCPUs (Intel Xeon Platinum 8375C).", "HSE06+SOC single point with band energies (7 atoms, 45 k-points, bands at 2 k-points): 74 s on 16 vCPUs (Intel Xeon).", "r²SCAN single point, 2 runs (7 atoms): 6 s (54 k-points) and 16 s (224 k-points) on 4 vCPUs (Intel Xeon).", "r²SCAN single point with band energies, 2 runs (7 atoms, 54 k-points): 11 s (bands at 15 k-points) and 18 s (bands at 77 k-points) on 4 vCPUs (Intel Xeon).", "Together these used 29 vCPU-minutes."]}}